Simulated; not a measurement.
{"formula": "Rb2Al2Sb2O7", "space_group": "P-3m1", "property": "phonon spectrum", "method": {"name": "harmonic phonons by finite displacements in r²SCAN", "program": "The DFT code for the forces and phonopy 4.13 for the interpolation, with our own scripts for the force constants and sums", "known_error": "In our tests of r²SCAN on insulators without moments, the highest optical frequency at Γ, without any longitudinal shift, was typically 1.3% from the measured one (91 crystals) and the entropy at 298 K 1.2% (62), with nine in ten within about 6 and 4%, but one soft polar mode was 30% too low."}, "notes": ["The force constants are from frozen waves at 4 distinct wavevectors, on a superlattice that is at least 11 Å across.", "The LO–TO splitting is from Born charges and ε∞ found by perturbation theory with r²SCAN.", "The optical frequencies at Γ are without the shift of the longitudinal modes.", "The sums over the modes are given whether or not the crystal survives to each temperature, and leave out anharmonicity and thermal expansion.", "An instability between the calculated wavevectors could be missed, as could a weak one to a uniform strain.", "The Debye temperature is that of a Debye spectrum with the same mean frequency, and can lie far from the usual one, which rests on the sound waves.", "The dispersion's lines are in the reciprocal axes of the conventional cell, and run from Γ up to the wave that doubles the primitive cell. A point with * is interpolated, which is least sure for the lowest branches, and can make a real mode imaginary. At ζ = 0 the longitudinal modes have their shift for that direction.", "The values leave out spin–orbit coupling.", "The remaining notes are on the crystal's structure and ground state.", "The gap in r²SCAN is typically 20 to 30% too narrow, by our tests."], "values": {"has_imaginary_modes": false, "highest_frequency_cm-1": 1028, "optical_frequencies_at_gamma_cm-1": [46, 46, 87, 87, 88, 100, 100, 108, 108, 108, 112, 112, 126, 230, 232, 232, 262, 262, 349, 349, 371, 371, 427, 519, 519, 526, 526, 535, 665, 727, 727, 727, 727, 810, 822, 1009], "highest_longitudinal_frequency_at_gamma_cm-1": 1028, "frequencies_at_zone_boundary_cm-1": {"A": [30, 30, 35, 35, 65, 79, 87, 87, 89, 99, 99, 108, 108, 111, 112, 143, 233, 233, 235, 262, 262, 349, 349, 371, 371, 429, 520, 520, 525, 525, 588, 665, 726, 726, 727, 727, 811, 822, 1028], "M": [54, 62, 65, 71, 71, 73, 86, 92, 93, 104, 112, 123, 137, 165, 183, 193, 197, 248, 248, 275, 288, 315, 345, 352, 399, 407, 510, 524, 532, 544, 558, 633, 726, 727, 766, 804, 822, 840, 1002], "L": [57, 62, 63, 65, 68, 72, 86, 97, 100, 108, 108, 116, 139, 166, 185, 192, 197, 247, 248, 280, 286, 315, 342, 352, 391, 410, 524, 526, 530, 542, 563, 618, 726, 726, 774, 796, 825, 832, 1005]}, "dispersion_cm-1": {"(ζ, 0, 0)": {"ζ = 0": [0, 0, 0, 46, 46, 87, 88, 89, 100, 100, 108, 108, 112, 112, 126, 129, 230, 232, 232, 262, 265, 349, 349, 371, 406, 427, 519, 519, 526, 527, 535, 665, 727, 727, 727, 809, 822, 828, 1009], "ζ = 1/4*": [27, 43, 59, 74, 81, 82, 85, 96, 96, 98, 111, 113, 115, 149, 152, 154, 197, 237, 258, 265, 270, 335, 356, 362, 396, 419, 517, 521, 529, 538, 542, 650, 726, 727, 747, 810, 817, 836, 1005], "ζ = 1/2": [54, 62, 65, 71, 71, 73, 86, 92, 93, 104, 112, 123, 137, 165, 183, 193, 197, 248, 248, 275, 288, 315, 345, 352, 399, 407, 510, 524, 532, 544, 558, 633, 726, 727, 766, 804, 822, 840, 1002]}, "(ζ, ζ, 0)": {"ζ = 0": [0, 0, 0, 46, 46, 87, 88, 89, 100, 100, 108, 108, 112, 112, 126, 129, 230, 232, 232, 262, 265, 349, 349, 371, 406, 427, 519, 519, 526, 527, 535, 665, 727, 727, 727, 809, 822, 828, 1009], "ζ = 1/3*": [44, 72, 72, 79, 79, 89, 98, 98, 100, 114, 114, 128, 151, 151, 164, 198, 198, 231, 250, 285, 285, 337, 337, 374, 382, 382, 503, 540, 540, 549, 549, 630, 730, 730, 770, 805, 826, 826, 1001], "ζ = 1/2": [54, 62, 65, 71, 71, 73, 86, 92, 93, 104, 112, 123, 137, 165, 183, 193, 197, 248, 248, 275, 288, 315, 345, 352, 399, 407, 510, 524, 532, 544, 558, 633, 726, 727, 766, 804, 822, 840, 1002]}, "(0, 0, ζ)": {"ζ = 0": [0, 0, 0, 46, 46, 87, 87, 88, 100, 100, 108, 108, 112, 112, 126, 127, 231, 232, 232, 262, 262, 349, 349, 371, 371, 427, 519, 519, 526, 526, 590, 665, 727, 727, 727, 727, 810, 822, 1028], "ζ = 1/4*": [17, 17, 37, 42, 42, 87, 87, 88, 100, 100, 104, 108, 108, 111, 112, 139, 232, 232, 233, 262, 262, 349, 349, 371, 371, 428, 520, 520, 526, 526, 589, 665, 726, 726, 727, 727, 811, 822, 1028], "ζ = 1/2": [30, 30, 35, 35, 65, 79, 87, 87, 89, 99, 99, 108, 108, 111, 112, 143, 233, 233, 235, 262, 262, 349, 349, 371, 371, 429, 520, 520, 525, 525, 588, 665, 726, 726, 727, 727, 811, 822, 1028]}}, "density_of_states": {"bin_width_cm-1": 100, "percent_of_modes": [23, 21, 11, 11, 2, 13, 3, 9, 6, 0, 3]}, "mean_frequency_cm-1": 351, "mean_frequency_by_element_cm-1": {"Rb": 86, "Al": 481, "Sb": 167, "O": 441}, "debye_temperature_of_the_mean_frequency_K": 673, "widest_gap_cm-1": 161, "branch_groups": [{"branches": 21, "range_cm-1": [0, 288], "kinetic_energy_percent": {"O": 40, "Rb": 29, "Sb": 25}}, {"branches": 5, "range_cm-1": [315, 429], "kinetic_energy_percent": {"O": 73, "Al": 24}}, {"branches": 5, "range_cm-1": [503, 590], "kinetic_energy_percent": {"O": 60, "Al": 29, "Sb": 11}}, {"branches": 1, "range_cm-1": [617, 665], "kinetic_energy_percent": {"Al": 59, "O": 37}}, {"branches": 6, "range_cm-1": [726, 840], "kinetic_energy_percent": {"O": 80, "Al": 18}}, {"branches": 1, "range_cm-1": [1001, 1028], "kinetic_energy_percent": {"O": 80, "Al": 20}}], "zero_point_energy_meV_per_atom": 65.2, "vibrational_free_energy_meV_per_atom": {"50 K": 65, "100 K": 62, "200 K": 48, "298 K": 26, "600 K": -76, "1000 K": -266}, "vibrational_entropy_J_per_K_mol_atoms": {"50 K": 3.2, "100 K": 8.7, "200 K": 17.6, "298 K": 24.6, "600 K": 39.4, "1000 K": 51.4}, "isochoric_heat_capacity_J_per_K_mol_atoms": {"50 K": 5.6, "100 K": 10.3, "200 K": 15.7, "298 K": 19.0, "600 K": 22.9, "1000 K": 24.1}, "isochoric_specific_heat_at_298_K_J_per_g_K": 0.425, "mean_on_site_force_constant_N_per_m": {"Rb": 40, "Al": 455, "Sb": 391, "O": 250}, "rms_displacement_along_one_axis_at_298_K_Å": {"Rb": 0.125, "Al": 0.094, "Sb": 0.097, "O": 0.12}, "rms_displacement_along_one_axis_at_0_K_Å": {"Rb": 0.05, "Al": 0.046, "Sb": 0.038, "O": 0.064}, "rms_displacement_by_axis_at_298_K_Å": {"Rb": {"c": 0.132, "perpendicular to c": 0.121}, "Al": {"c": 0.114, "perpendicular to c": 0.081}, "Sb": {"c": 0.102, "perpendicular to c": 0.094}, "O": {"c": 0.13, "perpendicular to c": 0.115}}}, "structure": {"cell": {"a": 5.686, "c": 8.399}, "sites": [["Rb", "2d", "1/3", "2/3", 0.4071], ["Al", "2c", 0, 0, 0.2037], ["Sb", "2d", "1/3", "2/3", 0.848], ["O", "1a", 0, 0, 0], ["O", "6i", 0.1679, 0.8321, 0.7202]], "relaxed_in": "r²SCAN", "starting_structure": "a calculated one from the Materials Project"}, "ground_state": {"method": "r²SCAN", "program": "dft", "energy_above_hull_meV_per_atom": 0, "magnetic_order": "none"}, "notes_on_the_results": {"notes": ["The zone's boundary is listed only where a wave doubles the cell. The softest mode there has 47% of its kinetic energy on Sb, 33% on Rb and 14% on O, and moves the atoms mostly perpendicular to c."]}, "run_times": {"this_property": ["r²SCAN single point, 13 runs (13 atoms, 4×4×4 k-mesh): 11 to 20 s each on 4 vCPUs (AMD EPYC), summing to 4.0 min.", "r²SCAN single point, 32 runs (26 atoms, 32 k-points): 11 to 16 s each on 16 vCPUs (AMD EPYC), summing to 7.0 min.", "r²SCAN DFPT permittivity and Born charges with their ground state (13 atoms, 48 k-points, further k-points of its own for the field's response): 14 s on 16 vCPUs (AMD EPYC).", "phonopy, phonon spectrum and thermal properties from given force constants (13 atoms): 3 s on 4 vCPUs (AMD EPYC).", "phonopy, phonon density of states from given force constants (13 atoms): 2 s on 4 vCPUs (AMD EPYC).", "phonopy, phonon dispersion from given force constants (13 atoms): 1 s on 4 vCPUs (AMD EPYC).", "Together these used 2.2 vCPU-hours."]}}